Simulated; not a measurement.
{"formula": "Cd2ZnS3", "space_group": "Imm2", "property": "relaxed structure and formation energy", "method": {"name": "r²SCAN", "program": "dft", "known_error": "On compounds other than oxides and halides in our tests, it missed measured formation enthalpies by 0.06 eV per atom and volumes by 1.6% on average. Its competing phases and elements may have used one too. Put on one zero, their energies agreed within 0.13 meV per atom in nine of ten, but about one magnetic run in fifty ended in another state."}, "notes": ["A learned potential took the relaxation's first steps, and DFT finished it. No distortion of lower symmetry was looked for, except any that an order of spins or orbitals brings, so the crystal may be unstable against one.", "The hull is built from a list of measured and predicted phases of these elements, in the same method. Most of those were relaxed by a learned potential and then loosely by DFT, which in a few left the potential's cell as it was.", "A label such as S1 counts that element's sites, in the structure's order.", "The formation energy is relative to hcp Cd, hcp Zn and orthorhombic S₈.", "Our list of phases has no other structure of this formula, so none was compared.", "The gap in r²SCAN is typically 20 to 30% too narrow, by our tests."], "values": {"formation_energy_eV_per_atom": -0.855, "energy_above_hull_meV_per_atom": 12, "cohesive_energy_eV_per_atom": 2.93, "band_gap_eV": 1.77, "gap_is_direct": true, "least_direct_gap_eV": 1.77, "density_g_per_cm3": 4.59, "volume_Å3_per_atom": 23.28, "magnetic_order": "none", "dimensions_of_bonding": 3, "is_polar": true, "nearest_neighbours_Å": {"Zn–S": 2.33, "Cd–S": 2.53}, "neighbours": {"Cd": "4 S (2 at 2.53 and 2 at 2.54 Å) [CdS₄ tetrahedron, angles 105 to 111°]", "Zn": "4 S (2 at 2.33 and 2 at 2.37 Å) [ZnS₄ tetrahedron, angles 108 to 115°]", "S1": "2 Zn at 2.37 Å and 2 Cd at 2.54 Å", "S2": "1 Zn at 2.33 Å and 3 Cd (2 at 2.53 and 1 at 2.54 Å)"}, "shortest_distances_of_other_pairs_Å": {"Cd–Cd": 3.96}, "lowest_mixture_of_other_formulas": [{"formula": "CdS", "space_group": "P6_3mc", "share_of_atoms": 0.667, "formation_energy_eV_per_atom": -0.81, "structure_is_from": "the Materials Project"}, {"formula": "ZnS", "space_group": "F-43m", "share_of_atoms": 0.333, "formation_energy_eV_per_atom": -0.982, "structure_is_from": "the Materials Project"}], "energy_above_that_mixture_meV_per_atom": 12}, "structure": {"cell": {"a": 4.013, "b": 12.119, "c": 5.743}, "sites": [["Cd", "4d", 0, 0.3368, 0], ["Zn", "2a", 0, 0, 0.0013], ["S", "2b", 0, 0.5, 0.7219], ["S", "4d", 0, 0.1578, 0.7689]], "relaxed_in": "r²SCAN", "before_relaxation": {"source": "a calculated one from the Alexandria database", "space_group": "Imm2", "cell": {"a": 4.051, "b": 12.224, "c": 5.794}, "sites": [["Cd", "4d", 0, 0.3366, 0], ["Zn", "2a", 0, 0, 0.0012], ["S", "2b", 0, 0.5, 0.7223], ["S", "4d", 0, 0.1579, 0.7684]]}}, "notes_on_the_results": {"notes": ["Through its 4 S, Cd shares corners with 7 Cd (Cd–S–Cd 102 to 107°) and 5 Zn. Through its 4 S, Zn shares corners with 10 Cd and 2 Zn (Zn–S–Zn 115°).", "The relaxed crystal is itself among the listed phases, one from Alexandria.", "No moments survive from a start with parallel spins.", "The band gap is direct, at Γ."]}, "run_times": {"relaxation_and_ground_state": ["The learned potential PET-MAD, first guess at the structure, which DFT may not use (6 atoms): 10 s on 4 vCPUs (AMD EPYC).", "r²SCAN single point, 2 runs (6 atoms): 8 s (64 k-points, spin-polarised) and 8 s (243 k-points) on 4 vCPUs (AMD EPYC).", "r²SCAN relaxation (6 atoms, 64 k-points, 4 steps): 8 s on 4 vCPUs (AMD EPYC).", "r²SCAN single point with band energies, 2 runs (6 atoms, 64 k-points): 5 s (bands at 4 k-points) and 15 s (bands at 96 k-points) on 4 vCPUs (Intel Xeon 6975P-C).", "Together these used 3.6 vCPU-minutes."]}}